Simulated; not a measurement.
{"formula": "Li3NpTi2Se6", "space_group": "C2/m", "property": "electric field gradients and quadrupole couplings", "method": {"name": "r²SCAN", "program": "dft", "known_error": "In our tests on 74 crystals, none a known magnet or with a U, 83 quadrupole couplings lay typically 10% from the measured ones, but small ones can be far off, and in four salts with nearly degenerate d orbitals Fe's Mössbauer splittings were mostly 1.6 to 3 times too large."}, "notes": ["The gradients are for atoms at rest. Vzz is the tensor's principal value of largest size. A coupling is the size of eQVzz/h, for the isotope's tabulated quadrupole moment Q (Stone, IAEA, INDC(NDS)-0833, 2021). A site's number counts its element's sites in the structure's order.", "Spin–orbit coupling is left out, which can move the gradients at and beside Np. In our tests it moved some heavy elements' by next to nothing, and Bi's in Bi₂Se₃ by over half.", "The gradients are those of the magnetic state, whose order, uneven filling of the orbitals or slight distortion can give a site a gradient or an asymmetry that the structure's symmetry forbids. Where it makes a site's atoms differ, the largest is given. An NQR line leaves out the hyperfine field of that order, which would split it.", "The remaining notes are on the crystal's structure and ground state.", "A partly filled 5f shell has several states in r²SCAN, and a calculation can end in one that is up to 0.1 eV per atom above the lowest, with another gap and another ranking of the magnetic orders.", "The ground state's moments on neptunium are the spins alone, without the orbital moments that spin–orbit coupling brings. The real moments on neptunium, and their order, may be quite different, or they may vanish.", "r²SCAN puts the filled 5f levels of neptunium too high and the empty ones too low, which can close a gap, and then makes its magnetic order unreliable.", "r²SCAN can give a metal moments that are too large, or that the real one lacks, and can choose the wrong order."], "caution": "Some of these results are doubtful; see the notes after them.", "structure": {"cell": {"a": 6.729, "b": 11.617, "c": 6.802, "beta": 108.89}, "sites": [["Li", "2a", 0, 0, 0], ["Li", "4g", 0, 0.3353, 0], ["Np", "2d", 0, 0.5, 0.5], ["Ti", "4h", 0, 0.1676, 0.5], ["Se", "4i", 0.223, 0, 0.7425], ["Se", "8j", 0.2352, 0.1781, 0.2582]], "relaxed_in": "r²SCAN", "starting_structure": "a calculated one from the Alexandria database"}, "values": {"sites": {"Li1": {"Vzz_1e21_V_per_m2": -0.06, "asymmetry": 0.11, "isotope": "7Li", "quadrupole_coupling_size_MHz": 0.062, "highest_NQR_line_MHz": 0.031}, "Li2": {"Vzz_1e21_V_per_m2": 0.05, "asymmetry": 0.07, "isotope": "7Li", "quadrupole_coupling_size_MHz": 0.049, "highest_NQR_line_MHz": 0.025}, "Np": {"Vzz_1e21_V_per_m2": null}, "Ti": {"Vzz_1e21_V_per_m2": 4.84, "asymmetry": 0.53, "Vzz_axis": "at 19° to its shortest bond (to Se)", "isotope": "49Ti", "quadrupole_coupling_size_MHz": 28.9, "highest_NQR_line_MHz": 6.01}, "Se1": {"Vzz_1e21_V_per_m2": -4.72, "asymmetry": 0.06}, "Se2": {"Vzz_1e21_V_per_m2": -6.07, "asymmetry": 0.32}}}, "ground_state": {"method": "r²SCAN", "program": "dft", "energy_above_hull_meV_per_atom": 39, "magnetic_order": "ferromagnetic", "kind_of_order_is_decided_in_this_method": false}, "notes_on_the_results": {"notes": ["In 10²¹ V/m², Vzz comes out as −6.25 (asymmetry 0.94) at Np. That isn't given as a value, since the f shell may be partly filled, and this calculation can't be relied on for which of its orbitals are filled.", "At Li1, Li2, Se1 and Se2, a coarser mesh of k-points may change the gradient by up to a quarter, or by 0.04 × 10²¹ V/m² where it is small.", "Where the asymmetry is near 1, Vzz's sign and axis say little.", "The remaining notes are on the crystal's structure and ground state.", "The magnetic order is undecided, since an order that lay near or below parallel spins in rougher runs has no final run on this structure.", "The ground state's bands, in r²SCAN, touch or overlap only slightly, and that functional can close a real gap.", "Spin–orbit coupling takes the ground state's density of states at the Fermi level from 0.19 to 0.30 per eV per atom."]}, "run_times": {"this_property": ["r²SCAN single point with electric field gradients, 2 runs (24 atoms, spin-polarised): 8.0 min (196 k-points) and 20 min (384 k-points) on 16 vCPUs (Intel Xeon)."]}}